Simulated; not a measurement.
{"formula": "CuCdAlTe3", "space_group": "Cm", "property": "point defect", "of": {"defect": "Si on Al's site"}, "method": {"name": "r²SCAN+rVV10 supercell at one k-point, searched from several starting structures in PBEsol, corrected for its size, and set against HSE06's band edges", "program": "VASP 6.6.1, with our DFT code for the band edges and the permittivity, and pydefect 0.10.1 for the correction", "known_error": "Twenty donors' levels were 0.15 eV from measured ones on average, but the seven deeper than 0.1 eV were 0.4 off and the worst 1.4; formation energies were 0.5 eV off for Schottky and Frenkel pairs, nearly all in halides, and a like calculation of neutral oxygen vacancies was 0.8 eV off."}, "notes": ["Charges from +1 to −3 were calculated, in a supercell of 48 atoms whose images lie 10.7 Å apart. There, at one mean-value k-point, away from Γ, VASP relaxed 21 defect structures with PBEsol, and then, with r²SCAN+rVV10, the best at each charge that the defect held. A relaxation stops, often at its first step in the second functional, once it is predicted to gain under 4 meV more in the first or 8 meV in the second, and that gain is counted. One that runs out of steps may have up to 50 meV left. The size correction (after Kumagai and Oba) uses a static permittivity of 10.5 to 10.7 by axis.", "Only the nearest neighbours are listed, so longer bonds may be left out.", "The remaining notes are on the crystal's structure and ground state.", "r²SCAN+rVV10 puts Cu's and Ag's filled d levels too high, so such a compound's gap is typically 0.6 to 1.1 eV too narrow, and can close."], "caution": "Some of these results are doubtful; see the notes after them.", "values": {"host_band_gap_eV": 1.51, "stable_charges": [1, -1], "further_charges_may_be_stable": true, "transition_levels": [{"charges": "+1/-1", "above_valence_band_eV": 0.94, "below_conduction_band_eV": 0.57}], "formation_energy_with_fermi_level_at_valence_band_top_eV": {"+1": 0.21, "0": 1.16, "-1": 2.09, "-2": 4.29}, "formation_energy_with_fermi_level_in_mid_gap_eV": 0.97, "growth_for_these_energies": {"favours_the_defect": "most", "chemical_potentials_from_elements_at_0_K_eV": {"Si": -0.06, "Al": -1.21}, "in_equilibrium_with": ["the phases into which the crystal would decompose, in its place", "solid CdTe from the Materials Project", "solid CuAlTe₂ from the Materials Project", "solid Cu₄Si from our own calculations", "solid CdAl₂Te₄ from the Materials Project", "solid Cu₃SiTe₄ from Alexandria"]}, "capture_of_a_carrier": {"charge_before": -1, "captures": "hole", "zero_phonon_line_eV": 0.93, "relaxation_energy_eV": 0.49, "mean_phonon_energy_meV": null, "huang_rhys_factor": null, "classical_barrier_to_nonradiative_capture_eV": null, "emission_peak_if_radiative_eV": 0.44, "emission_width_at_300_K_eV": 0.38}}, "structure": {"cell": {"a": 14.451, "b": 4.342, "c": 6.21, "beta": 115.33}, "sites": [["Cu", "2a", 0, 0, 0], ["Cd", "2a", 0.3326, 0, 0.3168], ["Al", "2a", 0.6598, 0, 0.6341], ["Te", "2a", 0.1513, 0, 0.8802], ["Te", "2a", 0.5046, 0, 0.2199], ["Te", "2a", 0.8347, 0, 0.606]], "relaxed_in": "r²SCAN+rVV10", "starting_structure": "a calculated one, made by putting other elements into a structure from the Materials Project or the Crystallography Open Database and relaxing it with the learned potential PET-OMat"}, "ground_state": {"method": "r²SCAN+rVV10", "program": "our DFT code", "energy_above_hull_meV_per_atom": 16, "magnetic_order": "none"}, "repeats": [{"of": "the study of a defect", "report": ["Where the record gives no value, any figure that this repeat has for it isn't a value either.", "With r²SCAN+rVV10, our DFT code recomputed the charge states that are stable or nearly so, on VASP's structures, with its own PAW files and elemental energies. The conditions of growth, the permittivity and HSE06's shift of the band edges weren't recomputed. Our DFT code's orbitals weren't examined, so VASP's runs decide which states count, and which of them move with a band edge. VASP's values are in brackets. Counting from the valence-band top, it has (+1/−1) at 0.95 eV (0.94 eV). The defect's formation energy in mid-gap is 0.96 eV (0.97 eV), and its emission peaks at 0.45 eV (0.44 eV). The band is 0.38 eV wide (0.38 eV) at 300 K, but that keeps the phonons' energy from VASP's forces. The light is that of the transition that was picked from VASP's levels, and its relaxation is 0.50 eV (0.49 eV).", "The repeat doesn't remove any doubt that the notes give."], "run_times": {"this_calculation": ["Our DFT code, r²SCAN+rVV10 single point, 5 runs (48 atoms, 1 k-point): from 28 s (charged cell) to 57 s (spin-polarised) on 4 vCPUs (AMD EPYC), summing to 3.5 min.", "pydefect, finite-size charge corrections, 3 runs: 2 to 3 s each on 4 vCPUs (Intel Xeon), summing to 7 s.", "Our DFT code, r²SCAN+rVV10 single point with band energies, 2 runs (6 atoms, 135 k-points): 15 s (bands at 4 k-points) and 19 s (bands at 26 k-points) on 4 vCPUs (AMD EPYC).", "Together these used 17 vCPU-minutes."]}}], "notes_on_the_results": {"notes": ["Aligned by the mean electrostatic potential, HSE06's valence-band top lies 0.43 eV below r²SCAN+rVV10's, and its conduction-band bottom 0.10 eV above r²SCAN+rVV10's, whose gap is 0.98 eV with the supercell's settings. These values leave out spin–orbit coupling, which narrows the ground state's gap by 0.10 eV. Unless it is said below, a deep level stays put while those edges move, so its depth changes by that edge's shift.", "The level (+1/−1) takes more than one electron at once, but there the charge 0 lies 0.01 eV higher, so near that a negative U isn't shown.", "At a charge of +1, it has 4 Te at 2.54 to 2.63 Å, where Al had 4 Te at 2.59 to 2.69 Å. At a charge of −1, it has 3 Te at 2.59 to 2.77 Å, 1 Cu at 2.65 Å and 1 Al at 2.89 Å, where Al had 4 Te at 2.59 to 2.69 Å (of which 1 Te is now 4.41 Å away), and lies 1.8 Å off the site.", "These energies put the crystal 16 meV per atom above its competing phases of other formulas, which is within the functional's error, so it is taken as level with them, which narrows the chemical potentials' range or fixes them.", "At a charge of −1 the defect can capture a hole from the valence-band top, which frees 0.93 eV. The atoms then rearrange, by 12.0 amu^½ Å in mass-weighted distance, and give 0.49 eV to phonons, so the emission peaks at 0.44 eV. Of that relaxation, 0.03 eV is the correction for the cell's size, mostly for the ions' polarisation beyond it. The motion and its forces are only those within the cell. An atom moves by 1.5 Å or more, so that distance is too long if a like site lies nearer. By the forces that set off that motion, the phonons' mean energy is 11 meV, and so the Huang–Rhys factor is 45. That makes the band 0.17 eV wide at half its height in the cold, and 0.38 eV at 300 K. The two states' parabolas cross 0.10 eV up, which is the classical barrier to capture without light. Any error in HSE06's gap passes into these energies. This capture is at the level (0/−1), 0.93 eV above the valence-band top and 0.58 eV below the conduction-band bottom. That isn't among the levels above, since the state at a charge of 0 misses being stable by 0.01 eV where it comes nearest. In that state, with one unpaired electron and 62% of the atoms' spin on one Si and two Te, it has 4 Te at 2.60 to 2.77 Å, where Al had 4 Te at 2.59 to 2.69 Å. One pair of parabolas doesn't describe so long a move, so the phonons' energy, the Huang–Rhys factor and the barrier can't be trusted. In our tests in GaN, this method's emission peaks were 0.15 to 0.9 eV too low.", "At a charge of −3 at least one starting structure didn't settle, or rearranged the whole cell, and is left out.", "These further numbers aren't settled. At a charge of 0 the search for a trapped electron found one that is bound by 0.69 eV, but only 22% of it lies on its leading atom. The distortion that traps the electron costs 0.34 eV, so that its light would peak at 0.49 eV.", "With the Fermi level at the valence-band top, the formation energy is 6.41 eV at a charge of −3. By these runs that charge is never stable, and in a larger cell the defect may not keep it."]}, "run_times": {"this_property": ["Our DFT code, r²SCAN single point, 2 runs (6 atoms): 11 s (48 k-points) and 22 s (243 k-points) on 4 vCPUs (AMD EPYC).", "Our DFT code, r²SCAN single point with band energies, 3 runs (6 atoms): from 10 s (48 k-points, bands at 5 k-points) to 23 s (48 k-points, bands at 110 k-points) on 4 vCPUs (AMD EPYC), summing to 46 s.", "Our DFT code, HSE06 single point with band energies (6 atoms, 72 k-points, bands at 1 k-point): 59 s on 16 vCPUs (AMD EPYC).", "Our DFT code, r²SCAN DFPT Γ-point phonons, permittivity and Born charges with their ground state (6 atoms, 135 k-points, further k-points of its own for the field's response): 52 s on 16 vCPUs (AMD EPYC).", "pydefect, finite-size charge corrections, 28 runs: 2 to 3 s each on 4 vCPUs, summing to 66 s.", "Its runs, timed or not, include those on the perfect crystal, and any on an element, but not those behind its hull of competing phases."]}}